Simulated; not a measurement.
{"formula": "MnSe2", "space_group": "Pa-3", "property": "relaxed structure and ground state", "method": {"name": "optB88-vdW", "program": "VASP 6.6.1", "in_general": "The crystal is relaxed with density functional theory in VASP, a plane-wave PAW code, using optB88-vdW, a nonlocal van der Waals functional, with spin. DFT starts from a learned potential's guess (PET-MAD or PET-OMat) where that lies near the starting structure, and from the starting structure too where the guess goes far. A few collinear magnetic orders are tried wherever a moment survives, and the relaxation keeps the starting symmetry unless such an order lowers it. All this is at 0 K, for perfectly ordered crystals, without zero-point energy, spin–orbit coupling or a Hubbard U. VASP gives the energies, forces and stresses, and our own optimiser moves the atoms and the cell, with the stress corrected for the finite cutoff.", "caveats": ["This functional's exchange is a GGA's, which makes a magnetic insulator's gap far too narrow, or closes it. In our test rev-vdW-DF2 gave NiCl₂ 1.0 eV, where HSE06 gave 4.2.", "The ground state's runs didn't search the filling of the open d or f shell, so a state of lower energy, perhaps with a gap, may have been missed."]}, "notes": ["This functional's exchange is a GGA's, which makes a magnetic insulator's gap far too narrow, or closes it. In our test rev-vdW-DF2 gave NiCl₂ 1.0 eV, where HSE06 gave 4.2."], "values": {"volume_Å3_per_atom": 18.28, "density_g_per_cm3": 6.44, "formation_energy_eV_per_atom": -0.349, "band_gap_eV": 0.0, "magnetic_order": "antiferromagnetic", "net_spin_moment_μB_per_formula_unit": 0.0, "largest_atomic_spin_moment_μB": 2.53}, "structure": {"cell": {"a": 6.031}, "sites": [["Mn", "4a", 0, 0, 0], ["Se", "8c", 0.3678, 0.3678, 0.3678]], "relaxed_in": "optB88-vdW", "starting_structure": "a measured one from the Crystallography Open Database", "before_relaxation": {"space_group": "Pa-3", "cell": {"a": 6.417}, "sites": [["Mn", "4a", 0, 0, 0], ["Se", "8c", 0.393, 0.393, 0.393]]}}, "measured": ["Measured at an unlisted temperature: a = 6.417 Å (Elliott, Journal of the American Chemical Society, 1937; COD 1010097). Cells that old were often given in kX units, and so may be 0.2% too short. The relaxed volume is 17.0% smaller. In the measured cell, the relaxed fractional coordinates put every atom within 0.28 Å of its measured place. One Se atom's nearest neighbours in the measured crystal include Se at 2.38 Å, and in the relaxed one those two lie 2.76 Å apart."], "notes_on_the_results": {"notes": ["Relaxed MnSe₂: space group Pa-3, 12 atoms in the primitive cell, 18.28 Å³ per atom, 6.44 g/cm³", "Neighbours: Mn has 6 Se at 2.49 Å [MnSe₆ octahedron, angles 84 to 96°]. Se has 3 Mn at 2.49 Å and 1 Se at 2.76 Å.", "DFT ends in this structure both from the starting structure and from a learned potential's guess.", "Formation energy: −0.349 eV per atom, from antiferromagnetic γ-Mn (space group I4/mmm, not its usual form) and trigonal Se (space group P3_121).", "Magnetism: antiferromagnetic, with no net moment. Spins are opposed in 2/3 of the Mn–Mn pairs at 4.26 Å and in 1/3 at 6.03 Å. The moments within atomic spheres, whose radii are about 0.4 of each atom's shortest bond and so grow with it, are Mn ±2.53, Se ±0.03 μB.", "This is the lowest state found from 18 collinear starts. On one structure close to the final one, rougher runs with fewer k-points give the states these energies in meV per Mn, by the share of Mn–Mn pairs that are opposed: this order (2/3 at 4.26 Å and 1/3 at 6.03 Å), −81; 2/3 at 4.26 Å and none at 6.03 Å, −72; half at 4.26 Å and all at 6.03 Å, −37; 1/3 at 4.26 Å and 1/3 at 6.03 Å, −1.7; parallel, 0. With each relaxed and with the full k-points, this state lies 14.3 meV per Mn below parallel spins.", "This order strains the crystal by up to 0.2% and shifts atoms by up to 0.01 Å, which is averaged out in the structure above.", "Band gap (optB88-vdW): none, so it is a metal. The density of states at the Fermi level, averaged over about 0.1 eV, is 0.65 per eV per atom."]}, "run_times": {"this_calculation": ["VASP, optB88-vdW single point, 26 runs (12 atoms): from 36 s (108 k-points, light settings) to 5.2 min (256 k-points, spin-polarised) on 16 vCPUs, summing to 48 min.", "VASP, optB88-vdW single point, 21 runs (24 atoms, spin-polarised): from 3.7 min (4×4×4 k-mesh, light settings) to 9.2 min (64 k-points, light settings) on 32 vCPUs, summing to 1.9 h.", "The learned potential PET-OMat, finite-difference Hessian to precondition DFT's relaxation, 8 runs: from 8 s (12 atoms) to 12 s (24 atoms) on 4 vCPUs (AMD EPYC), summing to 84 s.", "VASP, optB88-vdW relaxation, 6 runs (12 atoms, spin-polarised): from 4.0 min (5×5×5 k-mesh, 3 steps) to 17 min (5×5×5 k-mesh, 7 steps) on 16 vCPUs, summing to 47 min.", "VASP, optB88-vdW relaxation, 2 runs (24 atoms, 48 k-points, spin-polarised): 16 min (6 steps) and 16 min (4 steps) on 32 vCPUs.", "VASP, optB88-vdW single point with band energies (24 atoms, 128 k-points, bands at 84 k-points, spin-polarised): 25 min on 32 vCPUs (AMD EPYC).", "Together these used 117 vCPU-hours."]}}